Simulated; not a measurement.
{"formula": "Ag4SF2", "space_group": "P2/m", "property": "optical response and colour of a metal", "method": {"name": "r²SCAN", "program": "dft", "known_error": "In our tests on 21 metals, its reflectance near 633 nm missed the measured one by 4 percentage points in the median, but by 19 to 28 in copper, TiN and AuAl₂, and in an earlier test by 38 in VN."}, "notes": ["The spectrum is that of independent particles, without local fields or spin–orbit coupling. The free electrons' damping isn't calculated, but taken as 0.1 eV. The transitions between bands are smeared by 0.1 eV, and their lifetimes, which would smooth peaks and dips, are left out.", "A reflectance is a flat surface's at normal incidence, and the colour is that of its mirror reflection in daylight. They and ε are means over polarisations. The film is free-standing and has that mean ε, and the sunlight is AM1.5G. The sphere is far smaller than the wavelength, and a value for a range is a mean over photon energy. The dip is the lowest clear local minimum from 390 to 750 nm, and its place is only rough.", "r²SCAN puts the filled d bands of Ag too high, so any transitions from them begin too low, in a true metal by some tenths of an eV.", "The lowest plasmon is taken as the first energy at which ε₁ rises through zero with an ε₂ under 2, or under 5 if that zero is sharp.", "The remaining notes are on the crystal's structure and ground state.", "r²SCAN puts Cu's and Ag's filled d levels too high, so such a compound's gap is typically 0.6 to 1.1 eV too narrow, and can close."], "values": {"unscreened_plasma_energy_of_free_electrons_eV": 2.19, "least_unscreened_plasma_energy_over_polarisations_eV": 0.6, "polarisation_of_plasmon_and_onset": "in the direction in which the crystal conducts best", "lowest_plasmon_eV": null, "interband_onset_eV": null, "reflectance_percent": {"450 nm": 23, "550 nm": 21, "633 nm": 21, "650 nm": 21}, "permittivity_at_633_nm": {"ε1": 3.8, "ε2": 3.6}, "dip_in_reflectance": {"wavelength_nm": 560, "reflectance_percent": 20}, "interband_ε2": {"0.5 eV": 13, "0.75 eV": 8.0, "1 eV": 5.2, "1.25 eV": 3.1, "1.5 eV": 3.9, "2 eV": 3.5, "3 eV": 5.2, "5 eV": 3.3}, "colour_CIELAB": {"L*": 53, "a*": 1, "b*": -4, "C*": 4}, "sunlight_absorbed_by_an_opaque_piece_percent": 71, "daylight_through_a_10_nm_film_percent": 68, "width_of_hyperbolic_range_eV": 0.25, "absorption_of_a_small_sphere_in_water_um2_per_um3": {"400 to 700 nm": 13, "700 to 1350 nm": 12}, "mean_interband_ε2_from_800_to_2500_nm": 6.0}, "structure": {"cell": {"a": 6.164, "b": 3.444, "c": 6.342, "beta": 113.33}, "sites": [["Ag", "2m", 0.2718, 0, 0.7962], ["Ag", "2n", 0.324, 0.5, 0.1915], ["S", "1a", 0, 0, 0], ["F", "2n", 0.2852, 0.5, 0.5503]], "relaxed_in": "r²SCAN", "starting_structure": "a calculated one from the Alexandria database"}, "ground_state": {"method": "r²SCAN", "program": "dft", "energy_above_hull_meV_per_atom": 85, "magnetic_order": "none"}, "notes_on_the_results": {"notes": ["The free electrons' plasma energy is 2.19 eV (2.7 along b, 2.6 along a and 0.6 perpendicular to the ab plane). The plasmon is given for light polarised in the direction in which the crystal conducts best. That polarisation's ε₁ first rises through zero at 1.56 eV, but with an ε₂ of 2.9 that is too damped to count as a plasmon. With such a loss a zero counts only if its width is under a fifth of its energy, and this one's width is 0.92 eV. That polarisation has no plasmon up to 23 eV.", "Up to 8 eV, the mean ε₂ of the transitions between bands has local peaks of 5.3 at 3.1 eV and 4.0 at 6.2 eV. For light polarised in the direction in which the crystal conducts best, the ε₂ of the transitions between bands is already over 1 at 0.3 eV, the lowest energy that is looked at, so no onset is given.", "At 633 nm, by axis, ε is 2.3 + 2.1i along b, 2.4 + 7.1i at 3° from a and 6.7 + 1.8i nearly perpendicular to the ab plane. Depending on the polarisation, the reflectance runs from 11 to 32%, a contrast of 21 points.", "Between 0.5 and 5 eV, a small sphere of it in water absorbs with its most prominent peak at 1.25 eV, where its cross-section for each volume is 20 μm² per μm³ and ε is −3.5 + 2.8i for the polarisation that absorbs most. By 5 eV that cross-section has risen further, to 31. The sphere's plasmon needs ε₁ near −3.5 and a small ε₂.", "From 1.02 eV to 1.27 eV the crystal is hyperbolic: ε₁ is negative for one polarisation and positive for another, and in both larger in size than ε₂. The loss matters least at 1.16 eV, where ε is −6.4 + 4.0i along b and 6.9 + 1.2i nearly perpendicular to the ab plane. Its lower end is set by the negative ε₁, and just beyond it ε is −9.3 + 9.7i along b. Its upper end is set by the negative ε₁, and just beyond it ε is −2.6 + 2.7i along b."]}, "run_times": {"this_property": ["r²SCAN single point with independent-particle optics (7 atoms, 540 k-points, 270-point k-mesh for the optics, 86 bands, k·p interpolation between the k-points): 77 s on 4 vCPUs (Intel Xeon)."]}}